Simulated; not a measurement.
{"formula": "C13H18N4O3S", "space_group": "P-1", "property": "effective masses", "method": {"name": "r²SCAN+rVV10 without spin–orbit coupling or phonons, as the bare bands' conductivity masses, averaged over each edge's carriers at 300 K", "program": "The DFT code and BoltzTraP2 26.3.1"}, "notes": ["A carrier's mass is the harmonic mean over directions.", "The distance to the next band is the least at one k-point, among the states within 0.1 eV of the edge.", "Coordinates of k are in the reciprocal axes of the conventional cell.", "The remaining notes are on the crystal's structure and ground state.", "In a crystal of molecules, the gap in r²SCAN+rVV10 was typically 35 to 45% narrower than by G₀W₀ in our tests."], "caution": "Some of these results are doubtful; see the notes after them.", "values": {"electron_mass_mₑ": 5.2, "electron_masses_by_direction_mₑ": {"at 11° from a": 2.2, "at 11° from the normal to the ab plane": 9.9, "at 6° from the normal to the ac plane": 33}, "electron_density_of_states_mass_mₑ": 6.7, "effective_density_of_conduction_states_at_300_K_per_cm3": 4.3e+20, "conduction_bottom_at": "near k = (0.52, 0.27, 0.39)", "distance_to_the_next_conduction_band_eV": 0.0, "hole_mass_mₑ": 6.6, "hole_masses_by_direction_mₑ": {"at 8° from [101]": 3.0, "at 25° from the normal to the bc plane": 13, "at 9° from the normal to the ac plane": 24}, "hole_density_of_states_mass_mₑ": 6.0, "effective_density_of_valence_states_at_300_K_per_cm3": 3.7e+20, "valence_top_at": "zone-boundary point k = (0.5, 0, 0.5)", "distance_to_the_next_valence_band_eV": 0.0}, "structure": {"cell": {"a": 7.754, "b": 8.027, "c": 12.025, "alpha": 81.36, "beta": 74.3, "gamma": 82.77}, "sites": [["C", "2i", 0.0252, 0.3897, 0.2103], ["C", "2i", 0.0378, 0.1496, 0.8594], ["C", "2i", 0.1364, 0.6961, 0.7732], ["C", "2i", 0.1948, 0.2141, 0.8855], ["C", "2i", 0.2093, 0.6874, 0.8689], ["C", "2i", 0.2206, 0.7899, 0.6688], ["C", "2i", 0.3125, 0.9717, 0.3631], ["C", "2i", 0.3211, 0.4843, 0.3672], ["C", "2i", 0.327, 0.0712, 0.1541], ["C", "2i", 0.3602, 0.7665, 0.8616], ["C", "2i", 0.3717, 0.87, 0.6601], ["C", "2i", 0.4475, 0.8596, 0.756], ["C", "2i", 0.4503, 0.3539, 0.7771], ["H", "2i", -0.0103, 0.4169, 0.386], ["H", "2i", 0.0388, 0.748, 0.1819], ["H", "2i", 0.0526, 0.9012, 0.0596], ["H", "2i", 0.0839, 0.0502, 0.8027], ["H", "2i", 0.1468, 0.6144, 0.95], ["H", "2i", 0.1544, 0.3083, 0.9466], ["H", "2i", 0.1658, 0.8035, 0.5935], ["H", "2i", 0.1873, 0.0431, 0.1855], ["H", "2i", 0.2035, 0.91, 0.3498], ["H", "2i", 0.2822, 0.5324, 0.2024], ["H", "2i", 0.2562, 0.0573, 0.4296], ["H", "2i", 0.2813, 0.1116, 0.9187], ["H", "2i", 0.3296, 0.1972, 0.1055], ["H", "2i", 0.4049, 0.8739, 0.3955], ["H", "2i", 0.399, 0.9786, 0.0955], ["H", "2i", 0.4116, 0.754, 0.9379], ["H", "2i", 0.432, 0.9423, 0.5786], ["H", "2i", 0.4523, 0.4391, 0.607], ["O", "2i", 0.1171, 0.4468, 0.1146], ["O", "2i", 0.2988, 0.2941, 0.7753], ["O", "2i", 0.4843, 0.6634, 0.1401], ["N", "2i", 0.0812, 0.3988, 0.3088], ["N", "2i", 0.2309, 0.4858, 0.2877], ["N", "2i", 0.4016, 0.0636, 0.2534], ["N", "2i", 0.477, 0.5634, 0.3317], ["S", "2i", 0.2526, 0.3938, 0.506]], "relaxed_in": "r²SCAN+rVV10", "starting_structure": "a measured one from the Crystallography Open Database"}, "ground_state": {"method": "r²SCAN+rVV10", "program": "dft", "energy_above_hull_meV_per_atom": 192, "magnetic_order": "none"}, "notes_on_the_results": {"notes": ["HSE06 puts the conduction bottom at zone-boundary point k = (0.5, 0.5, 0.5), so the electrons' masses may differ from these."], "on_the_method": {"known_error": "We have no test on crystals of molecules or on bands as narrow as its electrons' and holes', whose masses depend strongly on the functional, and whose real carriers often hop as small polarons."}}, "run_times": {"this_property": ["r²SCAN+rVV10 single point with band energies, 6 runs (78 atoms, 18 k-points): from 6 s (bands at 1 k-point) to 2.9 min (bands at 320 k-points) on 16 vCPUs, summing to 7.8 min.", "BoltzTraP2, band interpolation and Boltzmann transport (78 atoms, 5 bands, 450 irreducible k-points): 6 s on 4 vCPUs (AMD EPYC).", "Together these used 2.1 vCPU-hours."]}}